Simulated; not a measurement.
{"formula": "Pb2PuCl8", "space_group": "C2/m", "property": "electric field gradients and quadrupole couplings", "method": {"name": "r²SCAN+rVV10", "program": "dft", "known_error": "In our tests on 74 crystals, none a known magnet or with a U, 83 quadrupole couplings lay typically 10% from the measured ones, but small ones can be far off, and in four salts with nearly degenerate d orbitals Fe's Mössbauer splittings were mostly 1.6 to 3 times too large."}, "notes": ["The gradients are for atoms at rest. Vzz is the tensor's principal value of largest size. A coupling is the size of eQVzz/h, for the isotope's tabulated quadrupole moment Q (Stone, IAEA, INDC(NDS)-0833, 2021). A site's number counts its element's sites in the structure's order.", "Spin–orbit coupling is left out, which can move the gradients at and beside Pb and Pu. In our tests it moved some heavy elements' by next to nothing, and Bi's in Bi₂Se₃ by over half.", "We haven't compared a gradient at Pb with measurement, so the known error doesn't cover it.", "The gradients are those of the magnetic state, whose order, uneven filling of the orbitals or slight distortion can give a site a gradient or an asymmetry that the structure's symmetry forbids. Where it makes a site's atoms differ, the largest is given. An NQR line leaves out the hyperfine field of that order, which would split it.", "The remaining notes are on the crystal's structure and ground state.", "A partly filled 5f shell has several states in r²SCAN, and a calculation can end in one that is up to 0.1 eV per atom above the lowest, with another gap and another ranking of the magnetic orders.", "r²SCAN+rVV10 can choose the wrong magnetic order, or give one to a crystal that really has none."], "caution": "Some of these results are doubtful; see the notes after them.", "values": {"sites": {"Pb": {"Vzz_1e21_V_per_m2": -16.2, "asymmetry": 0.51}, "Pu": {"Vzz_1e21_V_per_m2": null}, "Cl1": {"Vzz_1e21_V_per_m2": 7.67, "asymmetry": 0.15, "Vzz_axis": "towards a neighbouring Pu", "isotope": "35Cl", "quadrupole_coupling_size_MHz": 15.2, "highest_NQR_line_MHz": 7.61}, "Cl2": {"Vzz_1e21_V_per_m2": -7.7, "asymmetry": 0.28, "Vzz_axis": "along b", "isotope": "35Cl", "quadrupole_coupling_size_MHz": 15.2, "highest_NQR_line_MHz": 7.71}, "Cl3": {"Vzz_1e21_V_per_m2": 7.53, "asymmetry": 0.88, "Vzz_axis": "at 24° to its shortest bond (to Pu)", "isotope": "35Cl", "quadrupole_coupling_size_MHz": 14.9, "highest_NQR_line_MHz": 8.34}}}, "structure": {"cell": {"a": 12.194, "b": 9.103, "c": 6.057, "beta": 108.24}, "sites": [["Pb", "4i", 0.3487, 0, 0.6041], ["Pu", "2a", 0, 0, 0], ["Cl", "4i", 0.1259, 0, 0.7368], ["Cl", "4i", 0.4147, 0, 0.1973], ["Cl", "8j", 0.1496, 0.1926, 0.2467]], "relaxed_in": "r²SCAN+rVV10", "starting_structure": "a calculated one from the Alexandria database"}, "ground_state": {"method": "r²SCAN+rVV10", "program": "dft", "energy_above_hull_meV_per_atom": 49, "magnetic_order": "ferromagnetic", "kind_of_order_is_decided_in_this_method": false}, "notes_on_the_results": {"notes": ["In 10²¹ V/m², Vzz comes out as −38.8 (asymmetry 0.28) at Pu. That isn't given as a value, since the f shell may be partly filled, and this calculation can't be relied on for which of its orbitals are filled.", "By Löwdin's projections, Cl1's p orbital along the axis of Vzz holds 1.68 electrons, and the two across it 1.82 each on average; Cl2's p orbital along the axis of Vzz holds 1.93 electrons, and the two across it 1.77 each on average; Cl3's p orbital along the axis of Vzz holds 1.69 electrons, and the two across it 1.84 each on average. These counts move charge from anions to cations, so they compare only between sites with like neighbours, and to about 0.03 electron. In our tests an imbalance of under 0.2 electron followed the gradient poorly.", "Where the asymmetry is near 1, Vzz's sign and axis say little.", "The remaining notes are on the crystal's structure and ground state.", "The ground state's moments on plutonium are the spins alone, without the orbital moments that spin–orbit coupling brings. The real moments on plutonium, and their order, may be quite different, or they may vanish.", "The magnetic order is undecided, since the lowest states are too close to rank with confidence.", "The magnetic order is in doubt, since the runs that ranked the orders may have filled the orbitals differently.", "r²SCAN puts the filled 5f levels of plutonium too high and the empty ones too low, so the real gap may be much wider than r²SCAN's, as it was by 1.5 to 2 eV in our tests of three dioxides. The ground state leaves out spin–orbit coupling, which may narrow or close its gap."]}, "run_times": {"this_property": ["r²SCAN+rVV10 single point with electric field gradients (11 atoms, 126 k-points, spin-polarised): 50 s on 16 vCPUs (AMD EPYC).", "r²SCAN+rVV10 single point (11 atoms, 126 k-points, spin-polarised): 52 s on 16 vCPUs (Intel Xeon).", "Together these used 27 vCPU-minutes."]}}